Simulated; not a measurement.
{"formula": "ZnF2·2H2O", "space_group": "C2/m", "property": "relaxed structure and formation energy", "method": {"name": "r²SCAN+rVV10", "program": "dft", "known_error": "On molecular and organic crystals with hydrogen in our tests, none with a Hubbard U, it put 14 formation energies 0.1 eV per atom below their measured enthalpies, and made volumes 5% too small, on average. Its competing phases and elements may have used any of our builds. Put on one zero, their energies agreed within 0.13 meV per atom in nine of ten, but about one magnetic run in fifty ended in another state."}, "notes": ["The hull is built from a list of measured and predicted phases of these elements, in the same method. Most of those were relaxed by a learned potential and then loosely by DFT, which in a few left the potential's cell as it was.", "The formation energy leaves out zero-point energy, which matters with so much hydrogen.", "The formation energy is relative to hcp Zn, O₂ molecules, H₂ molecules and F₂ molecules.", "Our list of phases has no other structure of this formula, so none was compared.", "The gap in r²SCAN+rVV10 is typically 20 to 30% too narrow, by our tests."], "values": {"formation_energy_eV_per_atom": -1.594, "energy_above_hull_meV_per_atom": 2, "cohesive_energy_eV_per_atom": 3.65, "band_gap_eV": 5.23, "gap_is_direct": false, "least_direct_gap_eV": 5.25, "density_g_per_cm3": 3.19, "volume_Å3_per_atom": 8.05, "magnetic_order": "none", "dimensions_of_bonding": 1, "is_polar": false, "nearest_neighbours_Å": {"O–H": 0.98, "H–F": 1.69, "Zn–O": 2.0}, "neighbours": {"Zn": "2 O at 2.00 Å and 4 F (2 at 2.04 and 2 at 2.10 Å) [ZnO₂F₄ octahedron, angles 83 to 97°]", "O": "2 H at 0.98 Å (108° apart) and 1 Zn at 2.00 Å", "H": "1 O at 0.98 Å, facing 1 F at 1.69 Å (O–H···F 167°)", "F": "2 H at 1.69 Å (bonded to other atoms) and 2 Zn at 2.04 and 2.10 Å (Zn–F–Zn 97°)"}, "shortest_distances_of_other_pairs_Å": {"Zn–Zn": 3.1}, "lowest_mixture_of_other_formulas": [{"formula": "ZnF2·4H2O", "space_group": "Pca2_1", "share_of_atoms": 0.833, "formation_energy_eV_per_atom": -1.391, "structure_is_from": "the Materials Project"}, {"formula": "ZnF2", "space_group": "P4_2/mnm", "share_of_atoms": 0.167, "formation_energy_eV_per_atom": -2.619, "structure_is_from": "the Materials Project"}], "energy_above_that_mixture_meV_per_atom": 2}, "structure": {"cell": {"a": 6.279, "b": 7.591, "c": 3.101, "beta": 101.32}, "sites": [["Zn", "2a", 0, 0, 0], ["O", "4g", 0, 0.264, 0], ["H", "8j", 0.1049, 0.3394, 0.1903], ["F", "4i", 0.2235, 0, 0.5758]], "relaxed_in": "r²SCAN+rVV10", "before_relaxation": {"source": "a calculated one, made by putting other elements into a structure from the Materials Project or the Crystallography Open Database and relaxing it with the learned potential PET-OMat", "space_group": "C2/m", "cell": {"a": 6.891, "b": 7.62, "c": 3.235, "beta": 108.61}, "sites": [["Zn", "2a", 0, 0, 0], ["O", "4g", 0, 0.2647, 0], ["H", "8j", 0.114, 0.3412, 0.1708], ["F", "4i", 0.2155, 0, 0.6267]]}}, "notes_on_the_results": {"notes": ["DFT reaches this structure both by itself and after a learned potential has taken the relaxation's first steps. No distortion of lower symmetry was looked for, except any that an order of spins or orbitals brings, so the crystal may be unstable against one.", "Through its 2 O and 4 F, Zn shares edges with 2 Zn.", "The strongest bonds, judged by their lengths, form chains, and the shortest contact between those is H–F at 1.69 Å. Between atoms other than H it is O–F at 2.66 Å.", "No moments survive from a start with parallel spins.", "The band gap is indirect, from the zone-boundary point k = (1, 0, −0.5) to Γ. The least direct gap lies at Γ. Here k is in the reciprocal axes of the conventional cell."]}, "run_times": {"relaxation_and_ground_state": ["r²SCAN+rVV10 single point, 2 runs (9 atoms, spin-polarised): 8 s (135 k-points) and 8 s (105 k-points) on 4 vCPUs (Intel Xeon).", "r²SCAN+rVV10 relaxation, 3 runs (9 atoms): from 8 s (96 k-points, 4 steps) to 12 s (81 k-points, 9 steps) on 4 vCPUs (Intel Xeon), summing to 32 s.", "r²SCAN+rVV10 relaxation (9 atoms, 540 k-points, 2 steps): 5 s on 16 vCPUs (AMD EPYC).", "r²SCAN+rVV10 single point with band energies (9 atoms, 135 k-points, bands at 261 k-points): 6 s on 16 vCPUs (Intel Xeon).", "r²SCAN+rVV10 single point with band energies, 2 runs (9 atoms, 135 k-points): 5 s (bands at 11 k-points) and 6 s (bands at 26 k-points) on 4 vCPUs (Intel Xeon).", "Together these used 6.9 vCPU-minutes."]}}